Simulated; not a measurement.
{"property": "binding energies and charge levels of a defect pair", "host": "wurtzite ZnO", "formula": "ZnO", "space_group": "P6_3mc", "defect": "Li on a site of Zn next to an interstitial H", "symbol": "Li_Zn–H_i", "method": "The defects' values and the gaps are calculated by DFT, and not measured. The main ones are the hybrid HSE06's, with PBE0's and r²SCAN's beside them where those were obtained. The program is the DFT code, a plane-wave PAW code, at 420 eV, with one mean-value k-point in each supercell. In every functional the cell is held at r²SCAN's lattice, and the host's sites and the distances between them are r²SCAN's. At each charge r²SCAN relaxed many starts in the small cell (sites, bonds made or broken, spins and random moves), and the best of those in the main cell. HSE06 then relaxed the best few at the charges that might be stable, with further starts where a carrier might settle on one atom. PBE0, whose gap is wider, relaxed HSE06's lowest states again. Charged cells have Kumagai and Oba's correction (Phys. Rev. B 89, 195205), by our own code, with the static permittivity. Band edges are the perfect crystal's in the same functional, a hybrid's from a coarse mesh plus r²SCAN's change to a fine one, and they aren't shifted to the measured gap. As a check of the size, r²SCAN's lowest structures were relaxed again in the large cell. There is no spin–orbit coupling, dispersion term or vibrational energy. Each run's spin is collinear and fixed. Open shells with no net spin were tried only on dangling bonds in a covalent crystal, or where some moments had turned over by themselves. Holes on separate anions were mostly tried only with parallel spins, so their net spin is undecided.", "known_error": "Against 60 measured levels of pairs, most of them in Si and none a deep one in an oxide, this method's HSE06 missed by 0.09 eV on average and by at most 0.42, so close levels or spins may be in the wrong order, and 14 of the 60 came out metastable or at or beyond a band's edge. Against 18 measured binding energies HSE06 missed by 0.21 eV on average and by at most 0.74, nearly always binding too strongly. Other functionals' values weren't checked against measurements. Levels in wide-gap oxides and nitrides are probably less sure, since they move with the share of exact exchange. The large cell moved about 95% of r²SCAN's levels and bindings by 0.09 eV or less, though it tends to move a layered host's further. Searching 61 defects again, with three times the random moves, found a lower state in HSE06 for 5 of them, by 0.2 to 0.5 eV, and at 7 of 183 stable charges.", "definitions": "The two parts are nearest neighbours of their kinds of site, and an interstitial lies beside its partner or on an atom beside it. A binding energy is the separate parts' energy less the pair's, so it's positive where they attract. At a fixed charge the parts share it in the cheapest way that their counted states allow, which may leave a hole (h⁺) or an electron (e⁻) to the crystal. At a given Fermi level each has its own stable charge, and electrons come and go at that level. A neutral defect is the lowest of its neutral state and its charged ones with their carriers given to the crystal, at the band's edge or self-trapped. Each charge has the lowest sites, shape and spin that were found for it, so a level may join states on unlike sites. Levels are thermodynamic. Stable charges, structures and unlabelled values are HSE06's. A level at or just beyond an edge is of a localised state, and may lie inside the real gap, above all where HSE06's is too narrow. Another functional's values are for the same charges, from its own valence band, and may lie outside its own gap. They're left out where no such state was obtained in it, or its lowest isn't counted. A state isn't counted if a carrier has over 30% of its weight spread on the far half of the atoms, so shallow, hydrogen-like levels are missing, and such a donor or acceptor shows as charged across the gap. Nor is one in which the host breaks down at an extreme charge, by joining its anions with more holes than the parts bring or by further atoms leaving their sites, though most that have a milder charge's shape do count, as do most pairs with v_O at +2. Such states weren't searched in full. A state's energy is its cell's less the perfect cell's, with its electrons exchanged at the valence band's top and no reservoir for its atoms. Its nearest atoms are in Å from its middle. An atom's moment is the spin in its share of the cell, which can be a neighbour's dangling bond's. A small v is a vacancy.", "notes_with_values_in_HSE06_unless_they_name_another_method": ["Some of these results are doubtful; see the notes after them."], "band_gap_eV": {"HSE06": 2.53, "PBE0": 3.21, "r2SCAN": 1.24}, "binding_energies": {"at_fixed_charge": [{"reaction": "Li_Zn(-1) + H_i(+1) → Li_Zn–H_i(0)", "binding_eV": {"HSE06": 1.15, "PBE0": 1.16, "r2SCAN": 1.07, "r2SCAN_in_the_large_cell": 1.07}}], "by_fermi_level_in_HSE06": [{"fermi_level": "the valence band's top", "reaction": "Li_Zn(0) + H_i(+1) + e⁻ → Li_Zn–H_i(0)", "binding_eV": {"HSE06": 1.02}}, {"fermi_level": "mid-gap", "reaction": "Li_Zn(-1) + H_i(+1) → Li_Zn–H_i(0)", "binding_eV": {"HSE06": 1.15}}, {"fermi_level": "the conduction band's bottom", "reaction": "Li_Zn(-1) + H_i(+1) → Li_Zn–H_i(0)", "binding_eV": {"HSE06": 1.15}}], "between_neutral_defects_in_HSE06": {"binding_eV": {"HSE06": 3.55}, "with_their_carriers_in_the_crystal": ["H_i(+1)"]}}, "stable_charges_in_HSE06": [0], "charge_transition_levels": [], "parts_alone": {"Li_Zn": {"stable_charges_in_HSE06": [0, -1], "charge_transition_levels": [{"transition": "(0/-1)", "above_valence_band_eV": {"HSE06": 0.13, "PBE0": 0.5}, "below_conduction_band_in_HSE06_eV": 2.4}]}, "H_i": {"stable_charges_in_HSE06": [1], "charge_transition_levels": []}}, "states": [{"method": "HSE06", "charge": 0, "stable_for_fermi_levels_eV": [0.0, 2.53], "net_spin_μB": 0, "structure": "One Li lies 0.87 Å from a 4-fold site of Zn, with 4 O at 1.87 to 2.28 Å, 1 H at 2.03 Å and 3 Zn at 2.61 Å. One H lies between the sites, with 1 O at 0.96 Å. Those two atoms are 2.03 Å apart.", "energy_eV": {"HSE06": 3097.376}, "of_which_Kumagai_Oba_correction_eV": 0, "nearest_atoms": ["Li 0.00 -0.01 -1.02", "H 0.00 0.01 1.02", "O 0.00 0.00 1.98", "O -1.61 -0.94 -0.80", "O 1.61 -0.94 -0.80", "O 0.00 1.85 -0.80", "O 0.00 -0.01 -3.30", "Zn 0.00 1.97 2.51", "Zn 1.71 -0.99 2.50", "Zn -1.70 -0.99 2.50", "Zn -1.67 -0.97 -2.77", "Zn 1.67 -0.97 -2.77", "Zn 0.00 1.92 -2.77"], "next_state_found": {"method": "HSE06", "higher_by_eV": {"HSE06": 0.07}, "net_spin_μB": 0, "structure": "One H lies between the sites, with 1 O at 0.96 Å. One Li lies 0.77 Å from a 4-fold site of Zn, with 3 O at 1.85 Å, 1 H at 1.97 Å and 2 Zn at 2.70 Å. Those two atoms are 1.97 Å apart."}}], "search": {"charges_tried": [-2, -1, 0, 1], "r2SCAN_relaxations_in_the_small_cell": 191, "r2SCAN_relaxations_in_the_main_cell": 12, "HSE06_relaxations": 7}, "host_crystal": {"lattice": "relaxed in r²SCAN", "primitive_cell_Å": ["3.2351 0.0000 0.0000", "-1.6176 2.8017 0.0000", "0.0000 0.0000 5.2112"], "atoms_Å": ["Zn 0.0000 1.8678 5.2096", "Zn 1.6176 0.9339 2.6040", "O 0.0000 1.8678 1.9767", "O 1.6176 0.9339 4.5823"], "static_permittivity_in_r2SCAN_xx_yy_zz": [8.8, 8.8, 9.7], "supercells": {"small": {"atoms": 72, "nearest_image_Å": 10}, "main": {"atoms": 140, "nearest_image_Å": 12.4, "matrix": [[2, 4, -1], [1, -3, -1], [-4, -3, -1]], "k_point": [0.23, -0.23, 0.25]}, "large": {"atoms": 280, "nearest_image_Å": 16}}}, "notes_on_the_results": {"notes_with_values_in_HSE06_unless_they_name_another_method": ["Li_Zn(0) has a state whose carrier is too diffuse for this cell (36% of it is on the far half of the atoms), which isn't counted. As the cell gives it, it would be stable by up to 0.06 eV, so a level near that band may be missing.", "HSE06 probably holds Li_Zn's hole far too weakly. Published DFT with a correction for holes (Lany and Zunger, 2009, arXiv:0905.0018) finds a deep acceptor, with the hole on one O and (0/-1) at 0.86 eV above the valence band. If so, whatever rests on neutral Li_Zn, or on a Fermi level at that band, is off by as much as the levels differ."]}, "run_times": ["search of many r²SCAN relaxations, four at a time, in the small cell, 7 runs (72 to 73 atoms): 540 to 993 s each on 16 vCPUs (AMD EPYC).", "r²SCAN relaxation, in the main cell, 13 runs: 40 to 211 s each on 8 vCPUs (AMD EPYC).", "HSE06 band edges, in the primitive cell (4 atoms): 8 s on 32 vCPUs (AMD EPYC).", "r²SCAN band edges, in the primitive cell, 2 runs (4 atoms): 5 to 10 s each on 32 vCPUs (AMD EPYC).", "HSE06 relaxation, in the main cell, 8 runs: 5 to 33 s each on one H100.", "r²SCAN relaxation, in the large cell: 57 s on 32 vCPUs (AMD EPYC).", "r²SCAN relaxation, in the large cell: 6 s on one H100.", "PBE0 relaxation, in the main cell, 2 runs: 5 to 7 s each on one H100.", "PBE0 band edges, in the primitive cell (4 atoms): 7 s on 32 vCPUs (AMD EPYC)."]}